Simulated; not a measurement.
{"formula": "Ga4SnSb2Se", "space_group": "I-42m", "property": "point defect", "of": {"defect": "F on Se's site"}, "method": {"name": "HSE06 supercell at one k-point, with the atoms held where r²SCAN+rVV10 left them after a search in PBEsol, and corrected for its size", "program": "VASP 6.6.1, with our DFT code for the band gap and the permittivities, our DFT code for the step to the valence-band top, and pydefect 0.10.1 for the correction", "known_error": "Twenty donors' levels were 0.13 eV from measured ones on average, but the eight deeper than 0.1 eV were 0.3 off and the worst 1.2. Any check of this hybrid's levels against measurement, here or in the notes, used r²SCAN's step from the supercell's highest filled level to the valence-band top. None was repeated with the hybrid's own step, which is used here. That step is calculated in our DFT code, and is taken to be the same in VASP."}, "notes": ["Charges from +1 to −1 were calculated, in a supercell of 48 atoms whose images lie 11.3 Å apart. There, at one mean-value k-point, away from Γ, VASP relaxed eleven defect structures with PBEsol, and then, with r²SCAN+rVV10, the best at each charge that the defect held. A relaxation stops, often at its first step in the second functional, once it is predicted to gain under 4 meV more in the first or 8 meV in the second, and that gain is counted. One that runs out of steps may have up to 50 meV left. The size correction (after Kumagai and Oba) uses a static permittivity of 16.0 to 17.5 by axis, from our DFT code's perturbation theory with r²SCAN. That functional gives this crystal a direct gap of only 0.35 eV, so the permittivity is a rough one, from a coarse k-mesh that avoids the points of high symmetry.", "Only the nearest neighbours are listed, so longer bonds may be left out.", "The remaining notes are on the crystal's structure and ground state.", "The ground state's two gaps alone don't show whether spin–orbit coupling has inverted the bands.", "With spin–orbit coupling a gap in r²SCAN+rVV10 is usually too narrow, unless the bands are inverted, so it needn't be nearer the real one than the gap without."], "caution": "The crystal's structure or ground state is in some doubt; see the notes after the results.", "values": {"host_band_gap_eV": 0.67, "stable_charges": [1, -1], "transition_levels": [{"charges": "+1/-1", "above_valence_band_eV": 0.16, "below_conduction_band_eV": 0.51}]}, "structure": {"cell": {"a": 6.032, "c": 12.081}, "sites": [["Ga", "8i", 0.2473, 0.2473, 0.3778], ["Sn", "2a", 0, 0, 0], ["Sb", "4d", 0, 0.5, 0.25], ["Se", "2b", 0, 0, 0.5]], "relaxed_in": "r²SCAN+rVV10", "starting_structure": "a calculated one from the Alexandria database"}, "ground_state": {"method": "r²SCAN+rVV10", "program": "our DFT code", "energy_above_hull_meV_per_atom": 47, "magnetic_order": "none"}, "notes_on_the_results": {"notes": ["VASP then ran HSE06 on three of the defect's structures and on the perfect cell, with the atoms held. Those are the states that were stable in r²SCAN or might become so, and the hybrid hasn't tested any other charge. The valence-band top is the perfect cell's highest level, moved by HSE06's own step from its k-point to the true top, and the gap of 0.7 eV is HSE06's by our DFT code. These values leave out spin–orbit coupling, which narrows the ground state's gap by 0.12 eV. The step from the perfect cell's highest filled level to the valence-band top is 0.39 eV, by two HSE06 runs in our DFT code on r²SCAN+rVV10's structures: the perfect supercell at its one k-point, and the crystal's own cell on a k-mesh. Having only one k-point shifts that level, usually downwards through the exact exchange, and counting the step from it cancels that error.", "As the Fermi level rises through the gap, the defect's charge goes from +1 to −1. (+1/−1) lies 0.16 eV above the valence-band top and 0.51 eV below the conduction-band bottom. It takes more than one electron at once (negative U), and there the charge 0 lies 0.14 eV higher by a hydrogen-like estimate.", "Counting from the valence-band top, the study from r²SCAN+rVV10's energies, in the same gap, has (+1/−1) at 0.05 eV.", "At a charge of +1, it has 3 Ga at 2.08 to 2.47 Å, where Se had 4 Ga at 2.57 Å (of which 1 Ga is now 3.67 Å away), and lies 0.7 Å off the site. At a charge of −1, it has 2 Ga at 2.02 Å, where Se had 4 Ga at 2.57 Å (of which 2 Ga are now 3.10 to 3.13 Å away), and lies 1.3 Å off the site, and 2 Ga atoms have moved 0.7 Å towards the defect's site.", "The remaining notes are on the crystal's structure and ground state.", "In r²SCAN+rVV10, a gap as narrow as this crystal's is often half the real one, or less."]}, "run_times": {"this_property": ["Our DFT code, r²SCAN single point, 2 runs (8 atoms): 7 s (75 k-points) and 12 s (200 k-points) on 4 vCPUs (AMD EPYC).", "Our DFT code, r²SCAN single point with band energies, 4 runs (8 atoms, 5×5×5 k-mesh): from 6 s (bands at 4 k-points) to 19 s (bands at 70 k-points) on 4 vCPUs, summing to 44 s.", "Our DFT code, HSE06 single point with band energies (8 atoms, 75 k-points, bands at 2 k-points): 41 s on 16 vCPUs (AMD EPYC).", "Our DFT code, r²SCAN DFPT permittivity and Born charges with their ground state (8 atoms, 75 k-points): 9.6 min on 4 vCPUs (AMD EPYC 9R45).", "Our DFT code, r²SCAN DFPT Γ-point phonons with their ground state (8 atoms, 75 k-points): 12 min on 16 vCPUs (AMD EPYC).", "pydefect, finite-size charge corrections, 12 runs: 2 to 5 s each on 4 vCPUs, summing to 35 s.", "Our DFT code, HSE06 single point of the perfect supercell for the step to the valence-band top (48 atoms, 1 k-point): 33 s on 16 vCPUs (Intel Xeon).", "Our DFT code, HSE06 single point with band edges for the step to the valence-band top (8 atoms, 100 k-points): 21 s on 16 vCPUs (Intel Xeon).", "Its runs, timed or not, include those on the perfect crystal, and the semilocal search for the defect's structures."]}}